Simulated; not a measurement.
{"formula": "Na2TlPbCl6", "space_group": "R3", "property": "relaxed structure and formation energy", "method": {"name": "r²SCAN+rVV10", "program": "dft"}, "notes": ["A learned potential took the relaxation's first steps, and DFT finished it. No distortion of lower symmetry was looked for, except any that an order of spins or orbitals brings, so the crystal may be unstable against one.", "The values with spin–orbit coupling rest on a further run, with no atom moved and the spins started along c. All the others leave it out. In our tests on four compounds of Pb, formation energies lay 0.12 eV per atom below measured enthalpies on average without the coupling, and 0.03 below with it.", "The hull is built from a list of measured and predicted phases of these elements, in the same method. Most of those were relaxed by a learned potential and then loosely by DFT, which in a few left the potential's cell as it was.", "Without spin–orbit coupling, which lowers free atoms of Tl, Pb, Bi and Po, the cohesive energy is too high.", "A label such as Na1 counts that element's sites, in the structure's order.", "The formation energy is relative to bcc Na, hcp Tl, fcc Pb and Cl₂ molecules.", "Our list of phases has no other structure of this formula, so none was compared.", "Its gap is called direct or indirect in the zone of the magnetic cell, which is twice as large as the crystal's primitive cell and folds its bands.", "r²SCAN+rVV10 can choose the wrong magnetic order, or give one to a crystal that really has none."], "caution": "Some of these results are doubtful; see the notes after them.", "structure": {"cell": {"a": 7.1, "c": 18.84}, "sites": [["Na", "3a", 0, 0, 0], ["Na", "3a", 0, 0, 0.4997], ["Tl", "3a", 0, 0, 0.2012], ["Pb", "3a", 0, 0, 0.7019], ["Cl", "9b", 0.0127, 0.3095, 0.5976], ["Cl", "9b", 0.021, 0.7114, 0.0979]], "relaxed_in": "r²SCAN+rVV10", "before_relaxation": {"source": "a calculated one from the Alexandria database", "space_group": "R3", "cell": {"a": 7.218, "c": 19.592}, "sites": [["Na", "3a", 0, 0, 0], ["Na", "3a", 0, 0, 0.4982], ["Tl", "3a", 0, 0, 0.198], ["Pb", "3a", 0, 0, 0.6971], ["Cl", "9b", 0.004, 0.3053, 0.5988], ["Cl", "9b", 0.0046, 0.6988, 0.0986]]}}, "values": {"formation_energy_eV_per_atom": -1.529, "energy_above_hull_meV_per_atom": 85, "cohesive_energy_eV_per_atom": 3.09, "band_gap_eV": 0.29, "gap_is_direct": false, "least_direct_gap_eV": 0.41, "density_g_per_cm3": 4.06, "volume_Å3_per_atom": 27.42, "magnetic_order": "antiferromagnetic", "kind_of_order_is_decided_in_this_method": true, "net_moment_μB_per_formula_unit": 0.0, "formation_energy_with_spin_orbit_eV_per_atom": -1.484, "band_gap_with_spin_orbit_eV": 0.26, "dimensions_of_bonding": 3, "is_polar": true, "nearest_neighbours_Å": {"Na–Cl": 2.72, "Tl–Cl": 2.81, "Pb–Cl": 2.86}, "neighbours": {"Na1": "6 Cl (3 at 2.74 and 3 at 2.82 Å) [NaCl₆ octahedron, angles 82 to 99°]", "Na2": "6 Cl (3 at 2.72 and 3 at 2.84 Å) [NaCl₆ octahedron, angles 82 to 99°]", "Tl": "6 Cl (3 at 2.81 and 3 at 2.88 Å) [TlCl₆ octahedron, angles 79 to 103°]", "Pb": "6 Cl (3 at 2.86 and 3 at 2.92 Å) [PbCl₆ octahedron, angles 80 to 104°]", "Cl1": "2 Na at 2.74 and 2.84 Å, 1 Tl at 2.81 Å and 1 Pb at 2.92 Å", "Cl2": "2 Na at 2.72 and 2.82 Å, 1 Pb at 2.86 Å and 1 Tl at 2.88 Å"}, "shortest_distances_of_other_pairs_Å": {"Na–Tl": 3.79, "Na–Pb": 3.81}, "lowest_mixture_of_other_formulas": [{"formula": "Na3TlCl6", "space_group": "P-31c", "share_of_atoms": 0.333, "formation_energy_eV_per_atom": -1.665, "structure_is_by_analogy": true}, {"formula": "PbCl2", "space_group": "Pnma", "share_of_atoms": 0.3, "formation_energy_eV_per_atom": -1.464, "structure_is_from": "the Materials Project"}, {"formula": "NaCl", "space_group": "Fm-3m", "share_of_atoms": 0.2, "formation_energy_eV_per_atom": -2.147, "structure_is_from": "the Materials Project"}, {"formula": "Tl2Cl3", "space_group": "Pnma", "share_of_atoms": 0.167, "formation_energy_eV_per_atom": -1.147, "structure_is_from": "the Materials Project"}], "energy_above_that_mixture_meV_per_atom": 85}, "notes_on_the_results": {"notes": ["Through its 6 Cl, Na1 shares a face with 1 Tl, edges with 3 Pb, and corners with 6 Na (Na–Cl–Na 136 to 138°) and 3 Tl. Through its 6 Cl, Na2 shares a face with 1 Pb, edges with 3 Tl, and corners with 6 Na (Na–Cl–Na 136 to 138°) and 3 Pb. Through its 6 Cl, Tl shares a face with 1 Na, edges with 3 Na, and corners with 3 Na and 6 Pb. Through its 6 Cl, Pb shares a face with 1 Na, edges with 3 Na, and corners with 3 Na and 6 Tl.", "Spin–orbit coupling changes the gap by at most a third, and on average narrows the direct gaps by under a third of the least one, so the bands are taken not to be inverted by it.", "In r²SCAN+rVV10, a gap as narrow as this crystal's is often half the real one, or less."], "on_the_method": {"known_error": "On compounds with a large volume per atom in our tests, it missed measured formation enthalpies by 0.06 eV per atom and volumes by 1.7% on average. Its competing phases and elements may have used any of our builds. Put on one zero, their energies agreed within 0.13 meV per atom in nine of ten, but about one magnetic run in fifty ended in another state."}}, "run_times": {"relaxation_and_ground_state": ["The learned potential PET-MAD, first guess at the structure, which DFT may not use (10 atoms): 12 s on 4 vCPUs (Intel Xeon).", "r²SCAN+rVV10 single point, 3 runs (10 atoms): from 8 s (4×4×4 k-mesh, light settings) to 25 s (50 k-points, spin-polarised) on 4 vCPUs (Intel Xeon), summing to 46 s.", "r²SCAN+rVV10 single point, 6 runs (spin-polarised): from 8 s (20 atoms, 32 k-points, light settings) to 1.9 min (20 atoms, 200 k-points) on 16 vCPUs (Intel Xeon), summing to 3.2 min.", "r²SCAN+rVV10 relaxation (10 atoms, 162 k-points, spin-polarised, 5 steps): 17 s on 16 vCPUs (Intel Xeon).", "r²SCAN+rVV10 single point with band energies, 3 runs (20 atoms, spin-polarised): from 33 s (24 k-points, bands at 13 k-points) to 3.1 min (200 k-points, bands at 146 k-points) on 16 vCPUs (Intel Xeon), summing to 5.2 min.", "r²SCAN+rVV10+SOC single point with band energies, 2 runs (20 atoms, 24 k-points): 52 s (with a search for the band edges over many further k-points) and 59 s (bands at 13 k-points) on 16 vCPUs (Intel Xeon).", "Together these used 2.9 vCPU-hours."]}}